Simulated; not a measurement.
{"formula": "Fe2P2O7", "space_group": "P2_1/c", "property": "relaxed structure and formation energy", "method": {"name": "r²SCAN+U (U = 2.5 eV on Fe)", "program": "dft", "known_error": "On oxides and halides with a U in our tests, it missed measured formation enthalpies by 0.03 eV per atom and volumes by 1% on average. Its competing phases and elements may have used any of our builds. Put on one zero, their energies agreed within 0.13 meV per atom in nine of ten, but about one magnetic run in fifty ended in another state."}, "notes": ["The hull is built from a list of measured and predicted phases of these elements, in the same method. Most of those were relaxed by a learned potential and then loosely by DFT, which in a few left the potential's cell as it was.", "The energies of the metals with a U, and of O₂, F₂ and Cl₂, each have a shift that is fitted to measured formation enthalpies.", "A label such as Fe1 counts that element's sites, in the structure's order.", "The formation energy is relative to Fe's fitted energy, black P (measured enthalpies usually start from red P or else from white P, which lies higher) and O₂'s fitted energy.", "Its gap is called direct or indirect in the zone of the magnetic cell, which is twice as large as the crystal's primitive cell and folds its bands.", "In our tests on oxides, the gap in r²SCAN with a U missed measured ones by 0.5 eV on average, and was about as often too wide as too narrow.", "r²SCAN+U can choose the wrong magnetic order, or give one to a crystal that really has none."], "caution": "Some of these results are doubtful; see the notes after them.", "structure": {"cell": {"a": 7.116, "b": 8.516, "c": 9.009, "beta": 114.23}, "sites": [["Fe", "4e", 0.2052, 0.0578, 0.3257], ["Fe", "4e", 0.2653, 0.0696, 0.8898], ["P", "4e", 0.029, 0.7246, 0.9683], ["P", "4e", 0.4402, 0.7339, 0.2599], ["O", "4e", 0.0196, 0.0927, 0.6568], ["O", "4e", 0.0506, 0.6164, 0.3994], ["O", "4e", 0.1241, 0.2303, 0.4525], ["O", "4e", 0.2446, 0.6714, 0.1045], ["O", "4e", 0.3884, 0.2427, 0.2989], ["O", "4e", 0.3887, 0.6106, 0.8133], ["O", "4e", 0.4795, 0.6033, 0.3853]], "relaxed_in": "r²SCAN+U (U = 2.5 eV on Fe)", "before_relaxation": {"source": "a measured one from the Crystallography Open Database", "space_group": "P2_1/c", "cell": {"a": 7.051, "b": 8.437, "c": 8.993, "beta": 113.93}, "sites": [["Fe", "4e", 0.2198, 0.0549, 0.351], ["Fe", "4e", 0.2564, 0.0602, 0.8808], ["P", "4e", 0.0354, 0.7424, 0.9708], ["P", "4e", 0.4646, 0.7378, 0.2748], ["O", "4e", 0.0114, 0.102, 0.6485], ["O", "4e", 0.0304, 0.6002, 0.3828], ["O", "4e", 0.1188, 0.2476, 0.4478], ["O", "4e", 0.259, 0.7146, 0.1128], ["O", "4e", 0.357, 0.2481, 0.2825], ["O", "4e", 0.444, 0.6084, 0.8585], ["O", "4e", 0.4922, 0.5945, 0.3877]]}}, "values": {"formation_energy_eV_per_atom": -2.229, "energy_above_hull_meV_per_atom": 0, "band_gap_eV": 3.32, "gap_is_direct": false, "least_direct_gap_eV": 3.35, "density_g_per_cm3": 3.81, "volume_Å3_per_atom": 11.31, "magnetic_order": "antiferromagnetic", "kind_of_order_is_decided_in_this_method": true, "net_moment_μB_per_formula_unit": 0.0, "dimensions_of_bonding": 3, "is_polar": false, "nearest_neighbours_Å": {"P–O": 1.5, "Fe–O": 1.97}, "neighbours": {"Fe1": "5 O at 1.97 to 2.16 Å", "Fe2": "6 O at 2.11 to 2.23 Å [FeO₆ octahedron, angles 77 to 113°]", "P1 and P2": "4 O at 1.50 to 1.61 Å", "O1, O2, O3, O5 and O7": "1 P at 1.52 to 1.53 Å and 2 Fe at 2.08 to 2.23 Å", "O4": "2 P at 1.59 and 1.61 Å (143° apart)", "O6": "1 P at 1.50 Å and 1 Fe at 1.97 Å (P–O–Fe 156°)"}, "shortest_distances_of_other_pairs_Å": {"Fe–Fe": 3.22}, "lowest_mixture_of_other_formulas": [{"formula": "Fe3(PO4)2", "space_group": "P2_1/c", "share_of_atoms": 0.591, "formation_energy_eV_per_atom": -2.156, "structure_is_from": "the Materials Project"}, {"formula": "FeP2O6", "space_group": "C2/c", "share_of_atoms": 0.409, "formation_energy_eV_per_atom": -2.291, "structure_is_from": "the Materials Project"}], "energy_above_that_mixture_meV_per_atom": -18}, "measured": ["The calculation began from the structure of COD 7703174 (doi:10.1039/c9dt04210e).", "Measured: volume 11.11 Å³/atom (298 K, diffraction)."], "notes_on_the_results": {"notes": ["DFT reaches this structure both by itself and after a learned potential has taken the relaxation's first steps. No distortion of lower symmetry was looked for, except any that an order of spins or orbitals brings, so the crystal may be unstable against one.", "The crystal's relaxation moved far from the starting structure.", "Through its 5 O, Fe1 shares edges with 2 Fe, and corners with 5 P. Through its 6 O, Fe2 shares edges with 3 Fe, and corners with 6 P. Through its 4 O, P1 shares corners with 6 Fe and 1 P (P–O–P 143°). Through its 4 O, P2 shares corners with 5 Fe and 1 P (P–O–P 143°).", "Another structure of this formula, one from the Materials Project in space group P-1, lies 2 meV per atom above the crystal, which counts as a tie, and has nearly the same volume.", "The relaxed crystal is itself among the listed phases.", "Occupations of the d shells' natural orbitals, out of 1 for each spin, with U = 2.5 eV on Fe: Fe1, majority 1.00 × 3, 0.99 × 2 and minority 0.99, 0.11, 0.06, 0.04, 0.03; Fe2, majority 1.00 × 3, 0.99 × 2 and minority 0.99, 0.10, 0.07, 0.03, 0.02.", "The electrons with a U may settle in several states, and this is the lowest that a search found in this cell."]}, "run_times": {"relaxation_and_ground_state": ["The learned potential PET-OMat, first guess at the structure, which DFT may not use (44 atoms): 13 s on 4 vCPUs (AMD EPYC).", "r²SCAN+U single point, 64 runs (spin-polarised): from 18 s (44 atoms, 16 k-points, light settings) to 3.8 min (44 atoms, 96 k-points) on 16 vCPUs, summing to 38 min.", "r²SCAN+U single point (44 atoms, 16 k-points, light settings): 19 s on 4 vCPUs (AMD EPYC).", "r²SCAN+U search for the lowest filling of the orbitals, 2 runs (44 atoms, 6 k-points, spin-polarised, light settings): 29 to 56 min each on 4 vCPUs (AMD EPYC).", "r²SCAN+U search for the lowest filling of the orbitals (88 atoms, 4 k-points, spin-polarised, light settings): 6.1 min on 16 vCPUs (AMD EPYC).", "r²SCAN+U relaxation, 2 runs (44 atoms, spin-polarised): 54 s (16 k-points, 9 steps) and 1.7 min (24 k-points, 10 steps) on 16 vCPUs (AMD EPYC).", "r²SCAN+U single point with band energies, 2 runs (88 atoms, 48 k-points, spin-polarised): 1.8 min (bands at 21 k-points) and 2.3 min (bands at 43 k-points) on 16 vCPUs (AMD EPYC).", "Together these used 19 vCPU-hours."]}}